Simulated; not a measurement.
{"formula": "Mn(IO3)2", "space_group": "P2_1", "property": "effective masses", "method": {"name": "r²SCAN without spin–orbit coupling or phonons, as the bare bands' conductivity masses, averaged over each edge's carriers at 300 K", "program": "The DFT code and BoltzTraP2 26.3.1", "known_error": "We have no test on magnets or on bands as narrow as its holes', whose masses depend strongly on the functional, and whose real carriers often hop as small polarons."}, "notes": ["A carrier's mass is the harmonic mean over directions.", "The distance to the next band is the least at one k-point, among the states within 0.1 eV of the edge.", "Spin–orbit coupling on its heavy atoms can change the masses markedly.", "The moments are held in their order, which a real crystal may have lost at 300 K. Another order, even of nearly the same energy, can halve or double a heavy mass.", "Coordinates of k are in the reciprocal axes of the conventional cell.", "The remaining notes are on the crystal's structure and ground state.", "r²SCAN can choose the wrong magnetic order, or give one to a crystal that really has none."], "caution": "Some of these results are doubtful; see the notes after them.", "structure": {"cell": {"a": 5.62, "b": 5.108, "c": 9.676, "beta": 90.3}, "sites": [["Mn", "2a", 0.233, 0, 0.2445], ["I", "2a", 0.2622, 0.5695, 0.5671], ["I", "2a", 0.268, 0.0857, 0.8992], ["O", "2a", 0.0102, 0.2337, 0.3787], ["O", "2a", 0.0937, 0.2836, 0.7787], ["O", "2a", 0.1542, 0.2139, 0.0616], ["O", "2a", 0.3356, 0.7772, 0.4204], ["O", "2a", 0.4535, 0.7681, 0.1072], ["O", "2a", 0.4635, 0.7237, 0.6914]], "relaxed_in": "r²SCAN", "starting_structure": "a calculated one from the Materials Project"}, "values": {"electron_mass_mₑ": 1.9, "electron_masses_by_direction_mₑ": {"at 3° from the normal to the bc plane": 3.3, "across that direction": 1.5}, "electron_density_of_states_mass_mₑ": 2.5, "effective_density_of_conduction_states_at_300_K_per_cm3": 1e+20, "conduction_bottom_at": "near k = (0.37, 0, −0.01)", "distance_to_the_next_conduction_band_of_its_spin_eV": 0.18, "hole_mass_mₑ": 4.4, "hole_masses_by_direction_mₑ": {"along c": 2.9, "along a": 5.7, "along b": 6.4}, "hole_density_of_states_mass_mₑ": 8.0, "effective_density_of_valence_states_at_300_K_per_cm3": 5.6e+20, "valence_top_at": "near k = (0.25, 0.33, −0.33)", "distance_to_the_next_valence_band_of_its_spin_eV": 0.06}, "ground_state": {"method": "r²SCAN", "program": "dft", "energy_above_hull_meV_per_atom": 75, "magnetic_order": "antiferromagnetic"}, "notes_on_the_results": {"notes": ["HSE06 puts the valence top near k = (0.25, 0.25, −0.25), so the holes' masses may differ from these.", "The gap of these bands, 2.03 eV, is well under HSE06's, 3.40, so their edges may be other states than the real ones, or have other shapes.", "The remaining notes are on the crystal's structure and ground state.", "Learned potentials relaxed some other structures of this formula and put them higher, and DFT didn't calculate them, so one may still be lower.", "Without a U, the gap in r²SCAN of a compound with moments on an open d shell can be several times too narrow."]}, "run_times": {"this_property": ["r²SCAN single point with band energies, 6 runs (18 atoms, 144 k-points, spin-polarised): from 41 s (bands at 2 k-points) to 1.9 min (bands at 320 k-points) on 16 vCPUs (AMD EPYC), summing to 8.2 min.", "BoltzTraP2, band interpolation and Boltzmann transport (18 atoms, 8 bands, 629 irreducible k-points): 10 s on 4 vCPUs (AMD EPYC).", "Together these used 2.2 vCPU-hours."]}}